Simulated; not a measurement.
{"material": "amorphous Bi₄₀Ga₂₇Ti₁₆Te₁₇ oxide", "family": "optical oxide films and glasses", "design": {"base": "Bi", "second": "Ti", "second_percent": 16, "third": "Te", "third_percent": 17, "fourth": "Ga", "fourth_percent": 27}, "nominal_atomic_percent": {"Bi": 15.01, "Ga": 10.13, "O": 62.48, "Te": 6.38, "Ti": 6.0}, "method": "One cell of this glass, which learned potentials quenched from the melt and DFT then relaxed. One cell's values scatter about the glass's. Springs kept the hot anions from pairing. So fast a quench leaves more disorder than a real glass has, and the composition may really crystallise or unmix. VASP then calculated the cells in r²SCAN+rVV10 at one k-point, without spin. A cell counts as relaxed if no force is over 0.15 eV/Å. A learned potential proposes how the ions follow a strain or a field, and directions in which it slides are pinned. That can leave one cell's modulus a fifth too high. The moduli are Voigt's averages, an upper bound. Neighbours are counted within 1.32 times the cation's usual distance to its three nearest anions, and their means are over the cations. The mean bond length averages each kind of bond's median. The formation energy is from the elements' crystals and molecules, whose runs had their own cutoff and k-meshes, with no correction. The electrons' responses are plain r²SCAN's. The spectrum is of independent electrons on a finer mesh, with the empty bands raised by HSE06's shift. Tauc's line is fitted where α is 30,000 to 200,000 per cm, and no gap is given where it ends well below the cells' lowest transitions. The index is at 633 nm, from ε∞ in a finite field, with that spectrum's dispersion.", "check_against_measurements": {"summary": "Against measurements on dense films and bulk glasses of oxides and oxynitrides, this method's mean error, and its root-mean-square error in a change, were: density 1% low and 5% (45 cases); Young's modulus 18% low and 21% (29 cases); index 1% high and 3% (34 cases); dielectric constant κ 3% low and 37% (76 cases); Tauc gap 13% low and 23% (31 cases, and 1 with no value). Over amorphous materials of all sorts, they were 1% high and 2% for 50 bond lengths, and 1% high and 13% for 53 coordination numbers. No formation energy or thermal conductivity was compared.", "properties": {"density": {"bar": "met", "least_change_taken_as_resolved": "12%"}, "Young's modulus": {"bar": "missed, with an error in a change of 21% (23% among films), against a bar of 11% and 64% for predicting no change", "least_change_taken_as_resolved": "26%"}, "refractive index": {"bar": "missed, with an error in a change of 4.1% among films, against a bar of 3.5% and 19% for predicting no change", "least_change_taken_as_resolved": "7%"}, "dielectric constant κ": {"bar": "missed, with an error in a change of 37% (45% among films), against a bar of 15% and 90% for predicting no change", "least_change_taken_as_resolved": "57%"}, "Tauc gap": {"bar": "missed, with an error in a change of 23%, against a bar of 9% and 39% for predicting no change", "least_change_taken_as_resolved": "26%"}, "mean bond length": {"bar": "missed, with an error in a change of 2.7% among films, against a bar of 2% and 22% for predicting no change", "least_change_taken_as_resolved": "4%"}, "mean coordination number": {"bar": "missed, with an error in a change of 13% (15% among films), against a bar of 10% and 69% for predicting no change", "least_change_taken_as_resolved": "17%"}}}, "atoms_in_the_cell": {"Bi": 16, "Ga": 10, "O": 63, "Te": 6, "Ti": 6}, "density_g_per_cm3": 6.316, "mean_coordination": 4.921, "mean_bond_length_angstrom": 2.108, "formation_energy_ev_per_atom": -1.784, "failures": ["It gave no elastic constants. They came out unstable, which this method's noise can cause."], "structure_from_the_learned_potential": {"cubic_cell_side_angstrom": 11.753, "positions_angstrom": {"Bi": [[7.553, 0.249, 1.563], [0.379, 7.386, 6.649], [1.635, 0.785, 4.186], [1.866, 10.854, 9.08], [10.737, 4.157, 6.118], [9.367, 6.242, 8.855], [4.851, 5.853, 6.249], [3.388, 9.62, 2.926], [10.759, 10.228, 2.723], [7.357, 11.11, 5.461], [5.532, 11.499, 8.712], [0.726, 2.069, 0.614], [0.915, 5.741, 2.313], [9.693, 7.451, 0.594], [9.552, 9.571, 8.608], [1.75, 4.437, 8.623]], "Ga": [[8.33, 0.904, 9.514], [6.388, 8.043, 9.568], [3.18, 3.875, 4.092], [3.593, 10.528, 6.517], [5.742, 5.42, 10.169], [10.703, 11.518, 11.687], [2.092, 10.332, 0.287], [4.881, 10.143, 11.638], [0.467, 7.75, 10.605], [9.998, 7.583, 4.399]], "O": [[5.151, 1.569, 6.177], [6.184, 6.961, 11.019], [2.956, 7.224, 3.035], [6.752, 1.0, 3.975], [3.601, 4.11, 5.875], [0.066, 3.055, 7.905], [8.013, 8.018, 8.803], [10.696, 0.982, 1.332], [0.805, 11.663, 11.402], [10.211, 7.806, 7.374], [5.417, 10.45, 6.87], [6.96, 2.363, 9.288], [1.461, 10.056, 2.058], [10.287, 8.128, 2.662], [7.608, 11.293, 8.522], [7.216, 5.01, 9.109], [7.676, 3.909, 0.09], [11.555, 0.189, 5.075], [5.631, 9.679, 9.963], [3.034, 6.403, 7.412], [9.998, 11.753, 10.006], [3.68, 9.099, 0.819], [11.638, 5.472, 7.459], [8.184, 7.73, 4.647], [8.535, 10.338, 3.542], [0.055, 7.193, 0.535], [1.821, 3.689, 10.697], [11.198, 2.421, 10.614], [11.009, 6.213, 5.042], [3.314, 2.681, 0.901], [4.545, 4.947, 3.369], [7.725, 1.02, 11.272], [2.891, 9.368, 7.818], [1.927, 2.037, 5.79], [3.78, 5.57, 9.953], [1.38, 6.845, 9.282], [3.293, 2.896, 8.367], [10.46, 7.993, 10.09], [7.73, 2.282, 6.271], [6.144, 9.713, 4.305], [1.509, 4.047, 3.506], [11.221, 8.967, 4.984], [9.984, 10.033, 0.73], [9.437, 2.021, 8.469], [3.241, 0.324, 7.512], [9.383, 10.533, 6.474], [2.745, 5.412, 1.057], [0.123, 10.171, 7.644], [8.972, 4.585, 7.18], [5.676, 7.356, 3.467], [9.891, 5.397, 11.068], [5.98, 1.795, 1.183], [5.154, 3.857, 11.072], [6.055, 4.206, 6.897], [3.94, 2.221, 3.662], [5.296, 7.086, 8.333], [2.639, 10.785, 4.973], [3.641, 11.723, 2.028], [9.471, 5.575, 1.942], [6.264, 10.48, 1.042], [3.468, 11.142, 10.89], [1.497, 9.255, 10.592], [11.7, 4.146, 1.151]], "Te": [[6.32, 2.545, 5.043], [4.478, 6.442, 2.216], [11.208, 1.549, 8.935], [7.261, 8.632, 3.226], [3.377, 7.365, 9.06], [9.726, 4.148, 0.731]], "Ti": [[7.476, 3.627, 7.871], [4.286, 1.608, 1.98], [3.276, 4.199, 11.549], [6.651, 2.677, 11.263], [3.433, 2.124, 6.818], [11.1, 10.487, 6.039]]}}, "structure_relaxed_by_dft": {"cubic_cell_side_angstrom": 11.706, "positions_angstrom": {"Bi": [[7.532, 0.292, 1.661], [0.473, 7.446, 6.561], [1.62, 0.87, 4.18], [1.845, 10.837, 9.067], [10.823, 4.18, 5.964], [9.415, 6.171, 8.784], [4.938, 5.819, 6.259], [3.341, 9.568, 2.965], [10.797, 10.2, 2.666], [7.257, 11.071, 5.452], [5.501, 11.412, 8.716], [0.704, 2.121, 0.614], [0.867, 5.775, 2.342], [9.607, 7.445, 0.58], [9.53, 9.515, 8.523], [1.761, 4.455, 8.567]], "Ga": [[8.266, 0.857, 9.49], [6.442, 7.943, 9.582], [3.13, 3.866, 4.143], [3.562, 10.474, 6.493], [5.756, 5.361, 10.039], [10.707, 11.451, 11.594], [2.134, 10.348, 0.323], [4.911, 10.08, 11.632], [0.466, 7.739, 10.582], [9.934, 7.627, 4.42]], "O": [[5.156, 1.545, 6.127], [6.267, 6.827, 11.015], [2.944, 7.208, 3.082], [6.718, 1.008, 3.94], [3.648, 4.078, 5.918], [0.016, 3.126, 7.889], [8.014, 7.908, 8.702], [10.657, 0.907, 1.338], [0.868, 11.681, 11.34], [10.212, 7.77, 7.261], [5.381, 10.338, 6.858], [6.872, 2.276, 9.211], [1.378, 9.953, 2.056], [10.209, 8.1, 2.65], [7.589, 11.2, 8.455], [7.312, 4.89, 9.045], [7.619, 3.812, 0.014], [11.46, 0.288, 5.048], [5.689, 9.576, 9.981], [3.072, 6.411, 7.38], [9.974, 0.009, 9.926], [3.659, 9.062, 0.845], [0.046, 5.488, 7.31], [8.119, 7.819, 4.676], [8.412, 10.333, 3.477], [0.034, 7.13, 0.539], [1.755, 3.722, 10.677], [11.107, 2.443, 10.566], [11.016, 6.243, 4.946], [3.261, 2.681, 0.875], [4.502, 4.929, 3.415], [7.592, 0.921, 11.221], [2.843, 9.305, 7.797], [1.913, 2.083, 5.839], [3.699, 5.584, 9.97], [1.402, 6.882, 9.216], [3.299, 2.862, 8.398], [10.419, 7.933, 10.022], [7.753, 2.192, 6.196], [6.022, 9.699, 4.234], [1.426, 4.074, 3.632], [11.21, 9.001, 4.931], [10.069, 9.912, 0.65], [9.332, 2.082, 8.488], [3.265, 0.319, 7.505], [9.323, 10.508, 6.412], [2.692, 5.383, 1.099], [0.099, 10.156, 7.604], [9.028, 4.538, 7.057], [5.648, 7.298, 3.504], [9.822, 5.357, 11.025], [5.895, 1.778, 1.185], [5.095, 3.818, 10.948], [6.156, 4.124, 6.819], [3.826, 2.189, 3.632], [5.352, 6.841, 8.415], [2.601, 10.781, 4.951], [3.451, 11.675, 1.931], [9.302, 5.555, 1.917], [6.214, 10.445, 1.176], [3.522, 11.077, 10.804], [1.489, 9.251, 10.59], [11.574, 4.149, 1.238]], "Te": [[6.32, 2.561, 5.038], [4.461, 6.414, 2.264], [11.122, 1.611, 8.882], [7.204, 8.647, 3.205], [3.365, 7.344, 9.036], [9.616, 4.135, 0.735]], "Ti": [[7.602, 3.53, 7.817], [4.197, 1.586, 1.939], [3.235, 4.233, 11.493], [6.553, 2.598, 11.164], [3.451, 2.12, 6.834], [11.042, 10.522, 5.992]]}}, "run_times": ["melt and quench on the learned potential PET-MAD-S 1.6 (with VASP's single points, to correct its pressure), 6 runs (96 to 101 atoms): 6,413 to 7,345 s each on 4 vCPUs (AMD EPYC).", "r²SCAN+rVV10 relaxation in VASP, 6 runs (96 to 101 atoms): 1,078 to 6,528 s each on 16 vCPUs (AMD EPYC, Intel Xeon).", "r²SCAN response to a field in VASP, 4 runs (96 to 101 atoms): 841 to 3,135 s each on 16 vCPUs (AMD EPYC, Intel Xeon).", "r²SCAN response to a field in VASP (again, by damped steps, as the Born charges had missed their sum rule), 3 runs (96 to 101 atoms): 1,487 to 4,474 s each on 16 vCPUs (AMD EPYC).", "r²SCAN+rVV10 elastic constants in VASP, 5 runs (96 to 101 atoms): 1,518 to 3,192 s each on 16 vCPUs (AMD EPYC, Intel Xeon).", "HSE06 levels in VASP, 4 runs (96 to 101 atoms): 290 to 384 s each on 16 vCPUs (AMD EPYC, Intel Xeon).", "r²SCAN optical spectrum in VASP, 4 runs (96 to 101 atoms): 662 to 1,191 s each on 16 vCPUs (AMD EPYC, Intel Xeon).", "r²SCAN+rVV10 force constants in VASP, 2 runs (101 atoms): 912 to 3,488 s each on 16 vCPUs (AMD EPYC).", "r²SCAN response to a field in VASP (again, by damped steps, as the Born charges had missed their sum rule), with no result: 2,307 s on 16 vCPUs (AMD EPYC).", "r²SCAN+rVV10 elastic constants in VASP, with no result: 1,780 s on 16 vCPUs (AMD EPYC)."]}